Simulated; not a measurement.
{"formula": "ScIrGe", "space_group": "P4/nmm", "property": "optical response and colour of a metal", "method": {"name": "r²SCAN", "program": "dft", "known_error": "In our tests on 21 metals, its reflectance near 633 nm missed the measured one by 4 percentage points in the median, but by 19 to 28 in copper, TiN and AuAl₂, and in an earlier test by 38 in VN."}, "notes": ["The spectrum is that of independent particles, without local fields or spin–orbit coupling. The free electrons' damping isn't calculated, but taken as 0.1 eV. The transitions between bands are smeared by 0.1 eV, and their lifetimes, which would smooth peaks and dips, are left out.", "A reflectance is a flat surface's at normal incidence, and the colour is that of its mirror reflection in daylight. They and ε are means over polarisations. The film is free-standing and has that mean ε, and the sunlight is AM1.5G. The sphere is far smaller than the wavelength, and a value for a range is a mean over photon energy. The dip is the lowest clear local minimum from 390 to 750 nm, and its place is only rough.", "The lowest plasmon is taken as the first energy at which ε₁ rises through zero with an ε₂ under 2, or under 5 if that zero is sharp. The strongest peak of energy loss can lie far higher. Over 8 eV ε₁ often grazes zero, so the plasmon can be many eV wide, and another zero could have counted. Its energy hasn't been tested against measurement."], "caution": "The crystal's structure or ground state is in some doubt; see the notes after the results.", "structure": {"origin_choice": 2, "cell": {"a": 4.04, "c": 6.464}, "sites": [["Sc", "2c", 0.25, 0.25, 0.3069], ["Ir", "2a", 0.75, 0.25, 0], ["Ge", "2c", 0.25, 0.25, 0.7562]], "relaxed_in": "r²SCAN", "starting_structure": "a guess, made by putting other elements into a known structure and scaling its cell"}, "values": {"unscreened_plasma_energy_of_free_electrons_eV": 2.57, "least_unscreened_plasma_energy_over_polarisations_eV": 2.29, "polarisation_of_plasmon_and_onset": "along c", "lowest_plasmon_eV": 15.85, "interband_onset_eV": null, "reflectance_percent": {"450 nm": 49, "550 nm": 48, "633 nm": 38, "650 nm": 37}, "permittivity_at_633_nm": {"ε1": 12, "ε2": 10}, "dip_in_reflectance": {"wavelength_nm": 670, "reflectance_percent": 37}, "interband_ε2": {"0.5 eV": 26, "0.75 eV": 34, "1 eV": 30, "1.25 eV": 22, "1.5 eV": 15, "2 eV": 10, "3 eV": 15, "5 eV": 9.9}, "colour_CIELAB": {"L*": 73, "a*": -7, "b*": -3, "C*": 7}, "sunlight_absorbed_by_an_opaque_piece_percent": 52, "daylight_through_a_10_nm_film_percent": 25, "width_of_hyperbolic_range_eV": 0.0, "absorption_of_a_small_sphere_in_water_um2_per_um3": {"400 to 700 nm": 10, "700 to 1350 nm": 6.5}, "mean_interband_ε2_from_800_to_2500_nm": 27}, "ground_state": {"method": "r²SCAN", "program": "dft", "energy_above_hull_meV_per_atom": 128, "magnetic_order": "none"}, "notes_on_the_results": {"notes": ["The free electrons' plasma energy is 2.57 eV (2.3 across c and 3.1 along c). The plasmon is given for light polarised along c, where the crystal conducts best. That polarisation's ε₁ first rises through zero at 0.40 eV, but with an ε₂ of 30 that is too damped to count as a plasmon. The lowest zero that is sharp, or has little loss, is the plasmon at 15.85 eV.", "Up to 8 eV, the mean ε₂ of the transitions between bands has local peaks of 37 at 0.8 eV, 21 at 2.6 eV and 7.8 at 6.8 eV. For light polarised along c, the ε₂ of the transitions between bands is already over 1 at 0.3 eV, the lowest energy that is looked at, so no onset is given. A clear window, in which it stays under 1 just above the plasmon, is looked for only where the plasmon lies under 5 eV.", "At 633 nm, depending on the polarisation, it reflects 40% across c and 34% along c, a contrast of 5 points by the unrounded values.", "Between 0.5 and 5 eV, a small sphere of it in water absorbs with its most prominent peak at 1.64 eV, where its cross-section for each volume is 10 μm² per μm³ and ε is 1.1 + 8.6i for the polarisation that absorbs most. By 5 eV that cross-section has risen further, to 52. The sphere's plasmon needs ε₁ near −3.5 and a small ε₂.", "From 0.88 eV to 1.59 eV, ε₁ is negative for one polarisation and positive for another, and that is the widest of several such stretches. But to count as hyperbolic it has to be larger in size than ε₂ in both, and no such range is 0.05 eV wide. Within that stretch it comes nearest at 1.44 eV, where ε is 7.9 + 18i across c and −3.7 + 15i along c.", "The remaining notes are on the crystal's structure and ground state.", "The crystal's relaxation moved far from the starting structure.", "The crystal lies 128 meV per atom above another structure of this formula, one from the Materials Project in space group Pnma."]}, "run_times": {"this_property": ["r²SCAN single point with independent-particle optics (6 atoms, 576 k-points, 96 bands, k·p interpolation between the k-points): 50 s on 4 vCPUs (AMD EPYC)."]}}